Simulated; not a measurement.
{"formula": "RhF4", "space_group": "Fdd2", "property": "electric field gradients and quadrupole couplings", "method": {"name": "r²SCAN", "program": "dft", "known_error": "In our tests on 74 crystals, none a known magnet or with a U, 83 quadrupole couplings lay typically 10% from the measured ones, but small ones can be far off, and in four salts with nearly degenerate d orbitals Fe's Mössbauer splittings were mostly 1.6 to 3 times too large."}, "notes": ["The gradients are for atoms at rest. Vzz is the tensor's principal value of largest size. A site's number counts its element's sites in the structure's order.", "The gradients are those of the magnetic state, whose order, uneven filling of the orbitals or slight distortion can give a site a gradient or an asymmetry that the structure's symmetry forbids. Where it makes a site's atoms differ, the largest is given.", "The remaining notes are on the crystal's structure and ground state.", "r²SCAN can choose the wrong magnetic order, or give one to a crystal that really has none."], "caution": "The crystal's structure or ground state is in some doubt; see the notes after the results.", "values": {"sites": {"Rh": {"Vzz_1e21_V_per_m2": -17.6, "asymmetry": 0.28}, "F1": {"Vzz_1e21_V_per_m2": 18.4, "asymmetry": 0.64, "Vzz_axis": "at 20° to its shortest bond (to Rh)"}, "F2": {"Vzz_1e21_V_per_m2": 21.2, "asymmetry": 0.65, "Vzz_axis": "towards a neighbouring Rh"}}}, "structure": {"cell": {"a": 9.084, "b": 9.532, "c": 5.805}, "sites": [["Rh", "8a", 0, 0, 0], ["F", "16b", 0.1205, 0.0836, 0.2537], ["F", "16b", 0.1204, 0.0841, 0.789]], "relaxed_in": "r²SCAN", "starting_structure": "a calculated one from the Open Quantum Materials Database"}, "ground_state": {"method": "r²SCAN", "program": "dft", "energy_above_hull_meV_per_atom": 0, "magnetic_order": "ferromagnetic"}, "notes_on_the_results": {"notes": ["By Löwdin's projections, F1's p orbital along the axis of Vzz holds 1.68 electrons, and the two across it 1.92 each on average; F2's p orbital along the axis of Vzz holds 1.60 electrons, and the two across it 1.91 each on average. These counts move charge from anions to cations, so they compare only between sites with like neighbours, and to about 0.03 electron. In our tests such counts followed large changes of a gradient, but not always those of about 10%.", "The remaining notes are on the crystal's structure and ground state.", "Without a U, the gap in r²SCAN of a compound with moments on an open d shell can be several times too narrow.", "The ground state leaves out spin–orbit coupling, which is strong on Rh, and can change or remove the moments, and with them the order and any gap."]}, "run_times": {"this_property": ["r²SCAN single point with electric field gradients (10 atoms, 384 k-points, spin-polarised): 65 s on 4 vCPUs (AMD EPYC).", "r²SCAN single point (10 atoms, 384 k-points, spin-polarised): 71 s on 4 vCPUs (AMD EPYC).", "Together these used 9.1 vCPU-minutes."]}}